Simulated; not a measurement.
{"formula": "BaZrO3", "space_group": "R-3c", "property": "point defect", "of": {"defect": "Nb on Zr's site"}, "method": {"name": "r²SCAN supercell at one k-point, searched from several starting structures in PBEsol, relaxed in VASP, given its energies by single points in our DFT code, corrected for its size, and set against HSE06's band edges", "program": "VASP 6.6.1 for the supercells' structures, with our DFT code for their energies, our DFT code for the band edges and the permittivity, and pydefect 0.10.1 for the correction", "known_error": "Twenty donors' levels were 0.15 eV from measured ones on average, but the seven deeper than 0.1 eV were 0.4 off and the worst 1.4; formation energies were 0.5 eV off for Schottky and Frenkel pairs, nearly all in halides, and a like calculation of neutral oxygen vacancies was 0.8 eV off. All those tests but the oxygen vacancies' had VASP's energies for the supercells, and not our DFT code's. The cells weren't relaxed again in our DFT code, which would usually change the energies only slightly. A capture's relaxation and emission peak are more sensitive to that."}, "notes": ["Charges from +1 to −3 were calculated, in a supercell of 60 atoms whose images lie 10.3 Å apart. There, at one mean-value k-point, away from Γ, VASP relaxed 18 defect structures with PBEsol, and then, with r²SCAN, the best at each charge that the defect held. A relaxation stops, often at its first step in the second functional, once it is predicted to gain under 4 meV more in the first or 8 meV in the second, and that gain is counted. One that runs out of steps may have up to 50 meV left. The size correction (after Kumagai and Oba) uses a static permittivity of 53 to 54 by axis.", "Where Nb has a partly filled d or f shell, its levels are less sure, since r²SCAN misplaces such a shell.", "The remaining notes are on the crystal's structure and ground state.", "The gap in r²SCAN is typically 20 to 30% too narrow, by our tests."], "caution": "Some of these results are doubtful; see the notes after them.", "structure": {"cell": {"a": 5.947, "c": 14.564}, "sites": [["Ba", "6a", 0, 0, 0.25], ["Zr", "6b", 0, 0, 0], ["O", "18e", 0.4921, 0, 0.25]], "relaxed_in": "r²SCAN", "starting_structure": "a calculated one from the Open Quantum Materials Database"}, "values": {"host_band_gap_eV": 4.7, "stable_charges": [1, 0], "further_charges_may_be_stable": true, "transition_levels": [{"charges": "+1/0", "above_valence_band_eV": 3.85, "below_conduction_band_eV": 0.86, "kind": "electron localised at the defect"}], "formation_energy_with_fermi_level_at_valence_band_top_eV": {"+1": -3.75, "0": 0.1, "-1": 4.89, "-2": 9.5}, "formation_energy_with_fermi_level_in_mid_gap_eV": -1.4, "growth_for_these_energies": {"favours_the_defect": "most", "chemical_potentials_from_elements_at_0_K_eV": {"Nb": 0.0, "Zr": -2.4}, "in_equilibrium_with": ["solid BaNbO₃ from the Materials Project"]}, "unpaired_electrons": {"+1": 0, "0": 1}, "capture_of_a_carrier": {"charge_before": 0, "captures": "hole", "zero_phonon_line_eV": 3.85, "relaxation_energy_eV": 0.94, "mean_phonon_energy_meV": 82, "huang_rhys_factor": 11.5, "classical_barrier_to_nonradiative_capture_eV": 2.23, "emission_peak_if_radiative_eV": 2.9, "emission_width_at_300_K_eV": 0.68}}, "ground_state": {"method": "r²SCAN", "program": "our DFT code", "energy_above_hull_meV_per_atom": 0, "magnetic_order": "none"}, "notes_on_the_results": {"notes": ["Aligned by the mean electrostatic potential, HSE06's valence-band top lies 0.72 eV below r²SCAN's, and its conduction-band bottom 0.29 eV above r²SCAN's, whose gap is 3.69 eV with the supercell's settings. Unless it is said below, a deep level stays put while those edges move, so its depth changes by that edge's shift.", "The formation energies and levels are from single points in our DFT code with r²SCAN, at the same k-point, on the structures that VASP relaxed: the perfect cell's and the defect's at charges of +1, 0, −1, −2 and −3, and also as the trapped electron distorts it. The elements' energies are our DFT code's too, as the chemical potentials are. The structures, the spins, the orbitals that decide which states count and the relaxation that follows a capture are VASP's. So are r²SCAN's own gap and band edges above, and the energy by which the perfect crystal traps a carrier, which therefore compares only roughly with the energies here.", "At the level (+1/0) the electron is localised on a single Nb (one with 6 O neighbours). Its energy is taken from the orbital that it fills, in the distorted cell with that orbital empty, since r²SCAN would spread it out, and moves with the conduction-band bottom from r²SCAN to HSE06. It isn't known whether the defect can turn negative, since no starting structure put a second electron into the first one's distortion.", "At a charge of +1, it has 6 O at 2.03 Å, where Zr had 6 O at 2.10 Å. At a charge of 0 the defect has the localised electron. 75% of its orbital is on one Nb. The Nb's 6 bonds to O, of 2.03 Å, lengthen by between 0.00 and 0.09 Å.", "At a charge of 0 the defect can capture a hole from the valence-band top, which frees 3.85 eV. The atoms then move, by 1.2 amu^½ Å in mass-weighted distance, and give 0.94 eV to phonons, so the emission peaks at 2.90 eV. Of that relaxation, 0.42 eV is the correction for the cell's size, mostly for the ions' polarisation beyond it. The motion and its forces are only those within the cell. By the forces that set off that motion, the phonons' mean energy is 82 meV, and so the Huang–Rhys factor is 11. That makes the band 0.66 eV wide at half its height in the cold, and 0.68 eV at 300 K. The two states' parabolas cross 2.2 eV up, which is the classical barrier to capture without light. Any error in HSE06's gap passes into these energies. Stiff modes rule the phonons' mean energy, so the Huang–Rhys factor is a lower bound. This isn't the light of a transition within Nb's own d or f shells, which wasn't calculated. The hole is taken from its band's edge, though by this method it first traps itself in this crystal, by 0.37 eV, which would lower the zero-phonon line by as much. In our tests in GaN, this method's emission peaks were 0.15 to 0.9 eV too low.", "O₂ is taken as no richer than at 1000 K and 1 bar, and all else is at 0 K. With the Fermi level less than 3.75 eV above the valence-band top its energy is below zero, so it would form until it had pushed the Fermi level back.", "Only the nearest neighbours are listed, so longer bonds may be left out. HSE06 often makes so wide a gap too narrow, by a few tenths of an eV or, in the widest, by over 2 eV, so levels may lie further from one edge or both than is given, and one just inside the true gap may be missed. The edges' error also passes into the formation energies of charged states, and of those with a shallow or localised carrier.", "The remaining notes are on the crystal's structure and ground state.", "The crystal's structure is within 0.1 Å of space group Pm-3m."]}, "run_times": {"this_property": ["Our DFT code, r²SCAN single point, 2 runs (10 atoms): 6 s (4×4×4 k-mesh) and 10 s (7×7×7 k-mesh) on 4 vCPUs (AMD EPYC).", "Our DFT code, HSE06 single point (10 atoms, 50 k-points): 11 s on 16 vCPUs (AMD EPYC).", "Our DFT code, r²SCAN single point with band energies (10 atoms, 5×5×5 k-mesh, bands at 4 k-points): 7 s on 4 vCPUs (AMD EPYC).", "Our DFT code, r²SCAN DFPT Γ-point phonons, permittivity and Born charges with their ground state (10 atoms, 4×4×4 k-mesh, further k-points of its own for the field's response): 14 s on 16 vCPUs (AMD EPYC).", "pydefect, finite-size charge corrections, 27 runs: 2 to 3 s each on 4 vCPUs (AMD EPYC), summing to 63 s.", "Our DFT code, r²SCAN single point, 7 runs (60 atoms, 1 k-point): from 11 s to 64 s (spin-polarised) on 4 vCPUs (Intel Xeon), summing to 4.4 min.", "Our DFT code, r²SCAN single point with band energies (10 atoms, 5×5×5 k-mesh, bands at 16 k-points): 17 s on 4 vCPUs (Intel Xeon).", "Its runs, timed or not, include those on the perfect crystal, and any on an element, but not those behind its hull of competing phases."]}}